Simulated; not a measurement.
{"formula": "TaV2Sb", "space_group": "Ama2", "property": "electric field gradients and quadrupole couplings", "method": {"name": "r²SCAN", "program": "dft", "known_error": "In our tests on 74 crystals, none a known magnet or with a U, 83 quadrupole couplings lay typically 10% from the measured ones, but small ones can be far off, and in four salts with nearly degenerate d orbitals Fe's Mössbauer splittings were mostly 1.6 to 3 times too large."}, "notes": ["The gradients are for atoms at rest. Vzz is the tensor's principal value of largest size. A coupling is the size of eQVzz/h, for the isotope's tabulated quadrupole moment Q (Stone, IAEA, INDC(NDS)-0833, 2021). A site's number counts its element's sites in the structure's order.", "Spin–orbit coupling is left out, which can move the gradients at and beside Ta and Sb. In our tests it moved some heavy elements' by next to nothing, and Bi's in Bi₂Se₃ by over half.", "The gradients are those of the magnetic state, whose order, uneven filling of the orbitals or slight distortion can give a site a gradient or an asymmetry that the structure's symmetry forbids. Where it makes a site's atoms differ, the largest is given. An NQR line leaves out the hyperfine field of that order, which would split it."], "caution": "Some of these results are doubtful; see the notes after them.", "structure": {"cell": {"a": 5.017, "b": 7.118, "c": 7.189}, "sites": [["Ta", "4b", 0.25, 0.1227, 0], ["V", "4a", 0, 0, 0.3627], ["V", "4b", 0.25, 0.3694, 0.2542], ["Sb", "4b", 0.25, 0.2354, 0.6214]], "relaxed_in": "r²SCAN", "starting_structure": "a calculated one from the Open Quantum Materials Database"}, "values": {"sites": {"Ta": {"Vzz_1e21_V_per_m2": 4.1, "asymmetry": 0.13, "isotope": "181Ta", "quadrupole_coupling_size_MHz": 314, "highest_NQR_line_MHz": 67.2}, "V1": {"Vzz_1e21_V_per_m2": -2.64, "asymmetry": 0.26, "isotope": "51V", "quadrupole_coupling_size_MHz": 3.32, "highest_NQR_line_MHz": 0.706}, "V2": {"Vzz_1e21_V_per_m2": -3.46, "asymmetry": 0.28, "isotope": "51V", "quadrupole_coupling_size_MHz": 4.36, "highest_NQR_line_MHz": 0.926}, "Sb": {"Vzz_1e21_V_per_m2": 2.63, "asymmetry": 0.3, "Vzz_axis": "at 57° to its shortest bond (to V)", "isotope": "121Sb", "quadrupole_coupling_size_MHz": 34.6, "highest_NQR_line_MHz": 10.2}}}, "ground_state": {"method": "r²SCAN", "program": "dft", "energy_above_hull_meV_per_atom": 35, "magnetic_order": "antiferromagnetic", "kind_of_order_is_decided_in_this_method": false}, "notes_on_the_results": {"notes": ["By Löwdin's projections, Sb's p orbital along the axis of Vzz holds 1.24 electrons, and the two across it 1.23 each on average. These counts move charge from anions to cations, so they compare only between sites with like neighbours, and to about 0.03 electron. In our tests an imbalance of under 0.2 electron followed the gradient poorly.", "At Ta, V1 and V2, a coarser mesh of k-points may change the gradient by up to a quarter, or by 0.04 × 10²¹ V/m² where it is small.", "The remaining notes are on the crystal's structure and ground state.", "The magnetic order is undecided, since the lowest states are too close to rank with confidence. DFT often gives a metal weak moments that the real one lacks, so this one's may not be real."]}, "run_times": {"this_property": ["r²SCAN single point with electric field gradients, 2 runs (8 atoms, spin-polarised): 4.3 min (1,458 k-points) and 8.2 min (3,072 k-points) on 16 vCPUs (AMD EPYC).", "r²SCAN single point (8 atoms, 700 k-points, spin-polarised): 2.6 min on 16 vCPUs (AMD EPYC).", "Together these used 4.0 vCPU-hours."]}}